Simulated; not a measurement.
{"formula": "W2As3", "space_group": "C2/m", "property": "surface energy and work function", "of": {"face": "(2 0 -1)", "terminations": ["As, with As at 1.42 Å and W at 1.51 Å beneath it as cut", "As, with W at 0.13 Å beneath it as cut"]}, "method": {"name": "r²SCAN on a slab", "program": "dft", "known_error": "In our r²SCAN tests, work functions were 0.2 eV too low on average and up to 0.7 (37 faces of 16 crystals), and five elements' mean surface energies within 21% of measurement; compounds' are untested."}, "notes": ["The surface stress is rough: in our test on one face of a metal, it went from 0.8 to 1.9 N/m with the mesh and the thickness.", "The cut breaks 15.1 W–As (2.58 to 2.61 Å) and 3.8 W–W (3.30 Å) bonds per nm², besides 3.8 As–As (2.92 Å) contacts, for the two new faces together.", "The slab's two sides differ, so its energy and stress are their means, and any pair of numbers is in the order of the terminations.", "The slab is bare and stoichiometric. A learned potential (PET-OMat) chose its cut and starting positions, from which r²SCAN relaxed it, with its middle held. A reconstruction may have been missed, and no other thickness was tried.", "The values leave out spin–orbit coupling."], "structure": {"cell": {"a": 13.346, "b": 3.319, "c": 9.612, "beta": 124.82}, "sites": [["W", "4i", 0.1529, 0, 0.3727], ["W", "4i", 0.2522, 0, 0.1274], ["As", "4i", 0.0854, 0, 0.8135], ["As", "4i", 0.3752, 0, 0.4542], ["As", "4i", 0.3942, 0, 0.8688]], "relaxed_in": "r²SCAN", "starting_structure": "a calculated one from the Materials Project", "slab": {"atoms": 20, "thickness_A": 13.2, "surface_cell": {"a": 3.32, "b": 8.15, "gamma": 78.3}}}, "values": {"mean_surface_energy_J_per_m2": 1.47, "work_function_eV": [5.29, 4.18], "mean_tensile_surface_stress_averaged_over_directions_N_per_m": 1.9, "outer_atoms_move_out_from_slab_middle_A": [{"As": -0.04}, {"As": 0.22}]}, "ground_state": {"method": "r²SCAN", "program": "dft", "energy_above_hull_meV_per_atom": 0, "magnetic_order": "none"}, "notes_on_the_results": {"notes": ["Another cut of this face gives 1.41 J/m², as the mean of its two sides."]}, "run_times": {"this_property": ["The learned potential PET-OMat, first guess at the structure, which DFT may not use (10 atoms): 8 s on 4 vCPUs (Intel Xeon).", "The learned potential PET-OMat, screening and relaxations of candidate slabs, 3 runs (at most 112 atoms): from 29 s (1 face) to 4.2 min (15 faces) on 16 vCPUs, summing to 5.5 min.", "r²SCAN relaxation in a fixed cell, 4 runs (cell with vacuum): from 53 s (20 atoms, 66 k-points, 6 steps) to 2.6 min (40 atoms, 30 k-points, 6 steps) on 16 vCPUs, summing to 5.6 min.", "r²SCAN single point, 2 runs: 1.9 min (10 atoms, 1,224 k-points) and 2.9 min (30 atoms, 102 k-points, cell with vacuum) on 4 vCPUs (Intel Xeon).", "r²SCAN single point, 6 runs: from 39 s (10 atoms, 1,190 k-points) to 2.5 min (40 atoms, 63 k-points, cell with vacuum) on 16 vCPUs (AMD EPYC), summing to 7.6 min.", "Together these used 5.3 vCPU-hours.", "These runs were for 4 cuts of its faces together."]}}